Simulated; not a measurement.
{"formula": "SrGeO3", "space_group": "C2/c", "property": "Seebeck coefficient against doping and temperature", "of": {"carriers": "electrons"}, "method": {"name": "Boltzmann equation at a constant relaxation time, on HSE06's bands with spin–orbit coupling, as our own script fitted them to its levels and r²SCAN's", "program": "The DFT code and BoltzTraP2 26.3.1", "known_error": "In our only tests with gaps over 1 eV in r²SCAN, on three oxides and TiCoSb, whose gaps reach 2.2 eV, it fell short of all 14 measured coefficients, typically by a third."}, "notes": ["BoltzTraP2 interpolated the bands from 230 k-points that symmetry leaves distinct, and misses further points near the edges by about 1 meV.", "Each mass is that of one parabolic band with as many electrons and the same conductivity or Seebeck coefficient.", "The values without an axis are for grains of all orientations side by side. In so low a symmetry the axes are the conductivity's principal ones, which are found anew at each doping and temperature.", "While one sign of carrier conducts, the coefficient depends on how the relaxation time changes with energy, and not on its length. The second set of values has scattering in proportion to the density of states, which in doped crystals missed measurements by more, nearly always falling short, and sometimes had the wrong sign.", "The highest power factor is sought among the dopings of 10¹⁷ to 10²¹ per cm³ that give the coefficient the carriers' own sign, and leave the Fermi level within 0.5 eV of the gap.", "Doping only moves the Fermi level in the static crystal's bands, which is crude at 10²¹ per cm³. Phonon drag and polarons are left out, and whether the crystal can be so doped or so heated isn't calculated.", "The remaining notes are on the crystal's structure and ground state.", "A crystal with this formula and space group has been made, but this one began from another, predicted structure, and needn't have the same arrangement of atoms.", "The gap in r²SCAN is typically 20 to 30% too narrow, by our tests."], "caution": "Some of these results are doubtful; see the notes after them.", "values": {"net_doping_per_cm3": [1e+18, 1e+19, 1e+20, 1e+21], "seebeck_coefficient_microvolt_per_K": {"300 K": [-382, -193, -58, null], "600 K": [-472, -277, -109, null], "900 K": [-525, -329, -149, null]}, "seebeck_coefficient_with_scattering_by_density_of_states_microvolt_per_K": {"300 K": [-332, -151, -36, null], "600 K": [-422, -230, -73, null], "900 K": [-474, -279, -105, null]}, "seebeck_coefficient_by_axis_microvolt_per_K": {"best conducting": {"300 K": [-382, -193, -59, null], "600 K": [-472, -278, -110, null], "900 K": [-527, -330, -150, null]}, "second": {"300 K": [-381, -193, -58, null], "600 K": [-471, -276, -108, null], "900 K": [-525, -328, -148, null]}, "third": {"300 K": [-381, -193, -58, null], "600 K": [-471, -276, -108, null], "900 K": [-524, -328, -148, null]}}, "conductivity_over_relaxation_time_1e18_per_ohm_m_s": {"300 K": [0.066, 0.66, 6.2, null], "600 K": [0.064, 0.64, 6.1, null], "900 K": [0.062, 0.62, 6.0, null]}, "conductivity_over_relaxation_time_by_axis_1e18_per_ohm_m_s": {"best conducting": {"300 K": [0.075, 0.75, 7.1, null], "600 K": [0.073, 0.73, 7.0, null], "900 K": [0.071, 0.71, 6.9, null]}, "second": {"300 K": [0.062, 0.62, 5.8, null], "600 K": [0.06, 0.6, 5.7, null], "900 K": [0.058, 0.58, 5.5, null]}, "third": {"300 K": [0.062, 0.61, 5.8, null], "600 K": [0.06, 0.59, 5.7, null], "900 K": [0.058, 0.57, 5.5, null]}}, "fermi_level_above_the_conduction_band_bottom_eV": {"300 K": [-0.05, 0.02, 0.18, null], "600 K": [-0.15, -0.03, 0.17, null], "900 K": [-0.28, -0.1, 0.14, null]}, "conductivity_mass_in_electron_masses": {"300 K": [0.42, 0.43, 0.45, null], "600 K": [0.44, 0.44, 0.46, null], "900 K": [0.45, 0.45, 0.47, null]}, "seebeck_mass_in_electron_masses": {"300 K": [0.42, 0.42, 0.43, null], "600 K": [0.42, 0.42, 0.43, null], "900 K": [0.43, 0.43, 0.43, null]}, "highest_power_factor_over_relaxation_time_1e10_W_per_m_K2_s": {"300 K": 2.7, "600 K": 7.4, "900 K": 13}, "doping_at_that_power_factor_per_cm3": {"300 K": 2e+19, "600 K": 7e+19, "900 K": 1e+20}, "seebeck_coefficient_at_that_power_factor_microvolt_per_K": {"300 K": -131, "600 K": -135, "900 K": -136}, "gap_of_these_bands_eV": 4.86}, "structure": {"cell": {"a": 10.736, "b": 10.325, "c": 5.53, "beta": 100.53}, "sites": [["Sr", "4e", 0, 0.1006, 0.25], ["Sr", "4e", 0, 0.6793, 0.25], ["Ge", "8f", 0.2153, 0.4084, 0.2611], ["O", "8f", 0.122, 0.1009, 0.6764], ["O", "8f", 0.1314, 0.2732, 0.1574], ["O", "8f", 0.1552, 0.4699, 0.5265]], "relaxed_in": "r²SCAN", "starting_structure": "a calculated one from the Alexandria database"}, "ground_state": {"method": "r²SCAN", "program": "dft", "energy_above_hull_meV_per_atom": 49, "magnetic_order": "none"}, "notes_on_the_results": {"notes": ["The bands are r²SCAN's, corrected by a fit to HSE06's own levels at 36 k-points. Near the edges the fit misses a point that is left out of it by about 2 meV, on average.", "The bands have a gap of 4.86 eV, against a gap of 3.76 eV in r²SCAN with spin–orbit coupling.", "Within 0.3 eV of their bottom, the conduction bands have minima at Γ (one valley).", "A null Seebeck coefficient at one doping is where the Fermi level would lie over 0.5 eV beyond the gap, which wasn't calculated.", "The remaining notes are on the crystal's structure and ground state.", "The crystal lies 49 meV per atom above another structure of this formula, a measured one (COD 1530475) in space group P-1."]}, "run_times": {"this_property": ["r²SCAN+SOC single point with band energies, 5 runs (20 atoms, 30 k-points): from 18 s (bands at 6 k-points) to 1.7 min (bands at 91 k-points) on 16 vCPUs (Intel Xeon), summing to 6.0 min.", "Gaussian-process model of a hybrid's correction to the bands, 3 runs: 2 s each on 4 vCPUs (AMD EPYC), summing to 6 s.", "HSE06+SOC single point with band energies, 2 runs (20 atoms, 12 k-points, light settings): 3.5 min (bands at 18 k-points) and 5.7 min (bands at 12 k-points) on 16 vCPUs (Intel Xeon).", "BoltzTraP2, band interpolation and Boltzmann transport (20 atoms, 15 bands, 230 irreducible k-points): 6 s on 4 vCPUs (AMD EPYC).", "BoltzTraP2, band interpolation and search for valleys (20 atoms, 15 bands, 230 irreducible k-points): 3 s on 4 vCPUs (AMD EPYC).", "Together these used 4.1 vCPU-hours."]}}